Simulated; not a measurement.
{"formula": "Ti4V2Mo5", "space_group": "P-1", "property": "Bader charges", "method": {"name": "r²SCAN, with Bader's analysis of the density", "program": "our DFT code", "known_error": "In our tests on over 100 crystals, our DFT code's and VASP's mean charges of an element differed by 0.01 e in the median, and by about 0.3 e at most, in perchlorates, where our DFT code's match a calculation with all the electrons."}, "notes": ["Sites are numbered by element in the order of the structure's list, and are given only where an element's atoms differ by 0.05 e or more.", "A Bader charge is not an oxidation state: in a salt it's usually smaller, and in an alloy it also counts how the atoms share the space.", "Our own script averages the atoms' charges, and gives any maximum of the density on a bond between two like atoms of a non-metal or metalloid to those atoms.", "Electrons between the atoms, as in an electride, count as an atom's unless the density has a maximum there."], "caution": "The crystal's structure or ground state is in some doubt; see the notes after the results.", "structure": {"cell": {"a": 2.784, "b": 6.752, "c": 9.188, "alpha": 90.34, "beta": 85.32, "gamma": 81.39}, "sites": [["Ti", "2i", 0.1083, 0.1842, 0.5505], ["Ti", "2i", 0.1903, 0.3534, 0.091], ["V", "2i", 0.3773, 0.7253, 0.1834], ["Mo", "1a", 0, 0, 0], ["Mo", "2i", 0.2956, 0.5449, 0.6377], ["Mo", "2i", 0.4393, 0.911, 0.728]], "relaxed_in": "r²SCAN", "starting_structure": "a calculated one from the Alexandria database"}, "values": {"mean_charges_e": {"Ti": 0.94, "V": 0.13, "Mo": -0.8}, "charges_of_unlike_sites_e": {"Ti1": 0.99, "Ti2": 0.88, "Mo1": -0.72, "Mo2": -0.8, "Mo3": -0.84}, "mean_basin_volumes_Å3": {"Ti": 11.3, "V": 14.1, "Mo": 19.3}}, "ground_state": {"method": "r²SCAN", "program": "our DFT code", "energy_above_hull_meV_per_atom": 58, "magnetic_order": "antiferromagnetic"}, "notes_on_the_results": {"notes": ["The remaining notes are on the crystal's structure and ground state.", "DFT often gives a metal weak moments that the real one lacks, so this one's may not be real."]}, "run_times": {"this_property": ["Our DFT code, r²SCAN single point with Bader charges (22 atoms, 320 k-points, spin-polarised): 4.4 min on 16 vCPUs (AMD EPYC)."]}}